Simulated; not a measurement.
{"formula": "La4SeS3", "space_group": "Cmmm", "property": "plasma frequency and Fermi velocity", "method": {"name": "r²SCAN+rVV10", "program": "The DFT code and BoltzTraP2 26.3.1", "known_error": "In our tests on 28 metals, its plasma frequencies missed the measured ones by 13% in the median and were mostly too high, most of all in the magnets Fe and FeSn, at 1.7 and 2.6 times the measured."}, "notes": ["BoltzTraP2 interpolated the bands from 432 irreducible k-points. The sums over the Fermi surface are at 300 K, without spin–orbit coupling. The plasma frequency is Drude's, unscreened. All electrons are taken to have one mean free path λ, which isn't calculated. Correlations that make electrons heavier are left out."], "structure": {"cell": {"a": 8.382, "b": 11.845, "c": 4.184}, "sites": [["La", "4g", 0.238, 0, 0], ["La", "4j", 0, 0.244, 0.5], ["Se", "2c", 0.5, 0, 0.5], ["S", "2d", 0, 0, 0.5], ["S", "4e", 0.25, 0.25, 0]], "relaxed_in": "r²SCAN+rVV10", "starting_structure": "a calculated one from the Alexandria database"}, "values": {"plasma_frequency_eV": 4.05, "rms_fermi_velocity_1e5_m_per_s": 5.33, "resistivity_times_mean_free_path_1e-16_ohm_m2": 17.4, "lowest_plasma_frequency_eV": 3.56, "highest_plasma_frequency_eV": 4.46, "resistivity_times_mean_free_path_along_best_axis_1e-16_ohm_m2": 15.2, "resistivity_times_mean_free_path_along_worst_axis_1e-16_ohm_m2": 20.9}, "ground_state": {"method": "r²SCAN+rVV10", "program": "dft", "energy_above_hull_meV_per_atom": 4, "magnetic_order": "none"}, "notes_on_the_results": {"notes": ["The plasma frequency is 4.46 eV along c, 4.06 along b and 3.56 along a, with a root mean square of 4.05. On their own k-mesh, these sums have 0.57 states per eV and atom at the Fermi level.", "The resistivity times λ is 15.2 × 10⁻¹⁶ Ω m² along c, 17.1 along b and 20.9 along a, with a harmonic mean of 17.4."]}, "run_times": {"this_property": ["r²SCAN+rVV10 single point with band energies, 5 runs (8 atoms, 240 k-points): from 9 s (bands at 72 k-points) to 20 s (bands at 320 k-points) on 16 vCPUs (AMD EPYC), summing to 75 s.", "BoltzTraP2, band interpolation and Boltzmann transport, 3 runs (8 atoms): from 5 s (4 bands, 72 irreducible k-points) to 7 s (5 bands, 432 irreducible k-points) on 4 vCPUs (AMD EPYC), summing to 18 s.", "Together these used 21 vCPU-minutes."]}}